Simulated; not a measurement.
{"formula": "Y3CuGeSe7", "space_group": "P6_3", "property": "lattice thermal conductivity", "of": {"temperature_K": 300}, "method": {"name": "the phonons' Boltzmann equation with three-phonon, four-phonon and isotope scattering, and wave-like tunnelling between branches, on forces from r²SCAN", "program": "The DFT code, phono3py 4.13 and FourPhonon 1.3, with our own scripts for the force constants", "known_error": "In our test of r²SCAN near 300 K on 44 crystals that are bonded in three dimensions, it lay typically 13% above single crystals' measured values and 50% above polycrystals', and one in ten was off by a factor of 2."}, "notes": ["The crystal is taken as perfectly ordered, and any mixing of its elements on one kind of site, as in a solid solution, would usually lower the conductivity, and greatly if their masses differ widely.", "The conductivity is a mean over directions, for the perfect lattice as it is at 0 K, whether or not that survives to this temperature.", "The force constants were fitted to the forces in 58 randomly displaced supercells, with Born charges found by perturbation theory with r²SCAN.", "The strongest bonds set the cubic forces' share, which says little of a loosely held atom.", "The carriers' medians are weighted by the heat that each mode carries, and that of the free path needn't be the product of the other two. These medians follow whichever modes still carry the heat, so more scattering can raise them.", "Branches are counted from the lowest at each wavevector.", "The phonons' mesh has 225 wavevectors, and a listed mode's share of the heat is that of all its equivalent wavevectors together. The modes nearest Γ also stand for the longer waves that the mesh misses, so their shares, and those of the lowest frequencies, depend on the mesh.", "Tunnelling between branches is in the conductivity, and is left out of the shares of the heat and of the medians.", "An element's sites are numbered in the order in which the structure lists them.", "Wavevectors q are in the reciprocal axes of the conventional cell.", "The remaining notes are on the crystal's structure and ground state.", "r²SCAN puts Cu's and Ag's filled d levels too high, so such a compound's gap is typically 0.6 to 1.1 eV too narrow, and can close."], "values": {"conductivity_W_per_m_K": 1.3, "conductivity_by_axis_W_per_m_K": {"a": 1.3, "b": 1.3, "c": 1.4}, "isotopically_pure_conductivity_W_per_m_K": 1.4, "conductivity_in_100_nm_grains_W_per_m_K": 1.0, "conductivity_by_axis_within_one_100_nm_grain_W_per_m_K": {"a": 1.0, "b": 1.0, "c": 1.1}, "frequency_below_which_heat_is_carried_in_100_nm_grains_cm-1": {"50%": 39, "90%": 119}, "percent_of_heat_by_the_lowest_three_branches_in_100_nm_grains": 62, "lattice_thermal_diffusivity_mm2_per_s": 0.79, "isochoric_heat_capacity_MJ_per_m3_K": 1.68, "heat_carriers": {"median_free_path_nm": 26, "median_speed_km_per_s": 2.2, "median_lifetime_ps": 10, "percent_of_heat_capacity_that_carries_half_the_heat": 0.45}, "frequency_below_which_heat_is_carried_cm-1": {"50%": 32, "90%": 97}, "percent_of_heat_by_frequency_cm-1": {"0 to 20": 20, "20 to 40": 46, "40 to 60": 12, "60 to 80": 8, "80 to 100": 3, "100 to 120": 3, "120 to 140": 3, "over 140": 5}, "percent_of_heat_by_branch": {"1": 24, "2": 23, "3": 25, "4": 4, "5": 3, "6": 1, "7 to 72": 21}, "modes_that_carry_the_most_heat": [{"branch": 3, "at": "q = (1/5, 0, 0)", "equivalent_wavevectors": 6, "frequency_cm-1": 32, "speed_km_per_s": 4.0, "lifetime_ps": 18, "percent_of_heat": 10.1}, {"branch": 3, "at": "q = (1/5, 0, 1/9)", "equivalent_wavevectors": 12, "frequency_cm-1": 39, "speed_km_per_s": 3.7, "lifetime_ps": 10, "percent_of_heat": 7.9}, {"branch": 1, "at": "q = (1/5, 0, 0)", "equivalent_wavevectors": 6, "frequency_cm-1": 18, "speed_km_per_s": 2.4, "lifetime_ps": 31, "percent_of_heat": 6.0}, {"branch": 2, "at": "q = (1/5, 0, 1/9)", "equivalent_wavevectors": 12, "frequency_cm-1": 23, "speed_km_per_s": 2.3, "lifetime_ps": 19, "percent_of_heat": 5.6}, {"branch": 2, "at": "q = (1/5, 0, 0)", "equivalent_wavevectors": 6, "frequency_cm-1": 19, "speed_km_per_s": 2.3, "lifetime_ps": 29, "percent_of_heat": 5.5}, {"branch": 1, "at": "q = (1/5, 0, 1/9)", "equivalent_wavevectors": 12, "frequency_cm-1": 18, "speed_km_per_s": 1.8, "lifetime_ps": 23, "percent_of_heat": 4.0}, {"branch": 3, "at": "q = (0, 0, 1/9)", "equivalent_wavevectors": 2, "frequency_cm-1": 21, "speed_km_per_s": 3.3, "lifetime_ps": 36, "percent_of_heat": 3.8}, {"branch": 2, "at": "q = (0, 0, 1/9)", "equivalent_wavevectors": 2, "frequency_cm-1": 14, "speed_km_per_s": 2.3, "lifetime_ps": 51, "percent_of_heat": 2.5}], "heat_capacity_weighted_anharmonic_linewidth_percent_of_frequency": 2.4, "cubic_forces_at_classical_thermal_displacements_percent_of_harmonic": 18, "four_phonon_percent_of_heat_carrying_phonons_scattering": 9, "tunnelling_percent_of_conductivity": 18}, "structure": {"cell": {"a": 10.267, "c": 6.18}, "sites": [["Y", "6c", 0.1406, 0.3573, 0], ["Cu", "2a", 0, 0, 0.4282], ["Ge", "2b", "1/3", "2/3", 0.5832], ["Se", "2b", "1/3", "2/3", 0.2038], ["Se", "6c", 0.0938, 0.5724, 0.7456], ["Se", "6c", 0.1064, 0.2615, 0.4491]], "relaxed_in": "r²SCAN", "starting_structure": "a calculated one from the Materials Project"}, "ground_state": {"method": "r²SCAN", "program": "dft", "energy_above_hull_meV_per_atom": 9, "magnetic_order": "none"}, "notes_on_the_results": {"notes": ["The conductivity would be 11% higher without four-phonon scattering, and unchanged in the relaxation-time approximation.", "Our own correction for the longest sound waves, which phono3py's mesh samples poorly, gives 16% of the conductivity.", "The grains' walls are taken to scatter every phonon. The conductivity in grains includes 0.24 W/(m K) of tunnelling, which was calculated again with the walls' scattering added to the modes' widths. The values by axis within one grain include tunnelling.", "Tunnelling isn't calculated again for the mean values without four-phonon scattering and with one isotope of each element, but is held at 0.24 W/(m K).", "By the fitted force constants, the lowest optical mode at Γ is 43 cm⁻¹, moving the atoms mostly perpendicular to c, with 52% of its kinetic energy on Y and 45% on Se (27% on Se3 and 17% on Se2); and the lowest mode of the waves that double the cell, at M, is 39 cm⁻¹, moving the atoms mostly perpendicular to c, with 54% of its kinetic energy on Se (26% on Se3 and 24% on Se2) and 33% on Y. Under 40 cm⁻¹ the fit can be off by tens of cm⁻¹, and can hide a weak instability. A mode can be low because its atoms are heavy, so these shares needn't show which atom is held most loosely.", "A separate calculation of its harmonic spectrum, by frozen waves, found no imaginary mode at its own wavevectors."]}, "run_times": {"this_property": ["Drawing of randomly displaced supercells: 3 s on 4 vCPUs (AMD EPYC).", "r²SCAN single point, 62 runs: from 15 s (72 atoms, 3 k-points) to 2.0 min (120 atoms, 9 k-points) on 16 vCPUs (AMD EPYC), summing to 40 min.", "r²SCAN DFPT permittivity and Born charges with their ground state (24 atoms, 45 k-points, further k-points of its own for the field's response): 85 s on 16 vCPUs (AMD EPYC).", "phono3py and FourPhonon, phonon Boltzmann transport with three-phonon scattering and randomly sampled four-phonon processes, after a fit of force constants to given forces (24 atoms, 225 three-phonon q-points): 2.7 min on 16 vCPUs (AMD EPYC).", "Together these used 12 vCPU-hours."]}}